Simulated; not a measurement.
{"formula": "BeSiP2", "space_group": "I-42d", "property": "point defect", "of": {"defect": "interstitial Be"}, "method": {"name": "HSE06 supercell at one k-point, with the atoms held where r²SCAN left them after a search in PBEsol, and corrected for its size", "program": "VASP 6.6.1, with our DFT code for the band gap and the permittivities, and pydefect 0.10.1 for the correction"}, "notes": ["Charges from +2 to −2 were calculated, in a supercell of 48 atoms whose images lie 9.6 Å apart. There, at one mean-value k-point, away from Γ, VASP relaxed eleven defect structures with PBEsol, and then, with r²SCAN, the best at each charge that the defect held. A relaxation stops, often at its first step in the second functional, once it is predicted to gain under 4 meV more in the first or 8 meV in the second, and that gain is counted. One that runs out of steps may have up to 50 meV left. The size correction (after Kumagai and Oba) uses a static permittivity of 9.7 to 10.1 by axis.", "Each charge's spin was chosen at a k-point that splits degenerate levels, and in PBEsol unless another came close there, so a higher one may be the true one. Only its likeliest places were calculated, so a lower one may have been missed. Only the nearest neighbours are listed, so longer bonds may be left out.", "The remaining notes are on the crystal's structure and ground state.", "The gap in r²SCAN is typically 20 to 30% too narrow, by our tests."], "values": {"host_band_gap_eV": 1.87, "stable_charges": [2, 1, 0], "transition_levels": [{"charges": "+2/+1", "above_valence_band_eV": 1.25, "below_conduction_band_eV": 0.62}, {"charges": "+1/0", "above_valence_band_eV": 1.54, "below_conduction_band_eV": 0.33}]}, "structure": {"cell": {"a": 5.117, "c": 10.201}, "sites": [["Be", "4a", 0, 0, 0], ["Si", "4b", 0, 0, 0.5], ["P", "8d", 0.2367, 0.25, 0.125]], "relaxed_in": "r²SCAN", "starting_structure": "a calculated one from the Alexandria database"}, "ground_state": {"method": "r²SCAN", "program": "our DFT code", "energy_above_hull_meV_per_atom": 0, "magnetic_order": "none"}, "notes_on_the_results": {"notes": ["VASP then ran HSE06 on four of the defect's structures and on the perfect cell, with the atoms held. Those are the states that were stable in r²SCAN or might become so, and the hybrid hasn't tested any other charge. The valence-band top is the perfect cell's highest level, moved by r²SCAN's step from its k-point to the true top, and the gap of 1.9 eV is HSE06's by our DFT code.", "As the Fermi level rises through the gap, the defect's charge goes from +2 to +1, then 0. (+2/+1) lies 1.25 eV above the valence-band top and 0.62 eV below the conduction-band bottom. (+1/0) lies 1.54 eV above the valence-band top and 0.33 eV below the conduction-band bottom. No negative state was found to be stable in the gap (though the crossing (0/−1) lies only 0.45 eV inside the conduction band).", "Counting from the valence-band top, the study from r²SCAN's energies, in the same gap, has (+2/+1) at 1.20 eV; (+1/0) at 1.56 eV.", "At a charge of +2, it has 4 P at 2.19 to 2.23 Å, 3 Be at 2.49 to 2.58 Å and 1 Si at 2.68 Å. At a charge of +1, with one unpaired electron and 49% of the atoms' spin on one Be, it has 2 Be at 2.04 to 2.25 Å, 3 P at 2.19 to 2.44 Å and 2 Si at 2.47 to 2.52 Å. At a charge of 0, it has 2 Be at 2.04 to 2.28 Å, 3 P at 2.17 to 2.46 Å and 2 Si at 2.38 Å."], "on_the_method": {"known_error": "This sort of defect wasn't checked systematically, but donors' levels deeper than 0.1 eV were 0.3 eV from measured ones on average, and anion vacancies' 0.5 eV."}}, "run_times": {"this_property": ["Our DFT code, r²SCAN single point (8 atoms, 75 k-points): 4 s on 4 vCPUs (Intel Xeon 6975P-C).", "Our DFT code, HSE06 single point with band energies (8 atoms, 147 k-points, bands at 2 k-points): 4.2 min on 16 vCPUs (Intel Xeon).", "Our DFT code, r²SCAN single point with band energies (8 atoms, 147 k-points, bands at 4 k-points): 6 s on 4 vCPUs (Intel Xeon).", "Our DFT code, r²SCAN DFPT Γ-point phonons, permittivity and Born charges with their ground state (8 atoms, 200 k-points, 600-point k-mesh for the density and further k-points of its own for the field's response): 17 s on 16 vCPUs (AMD EPYC).", "pydefect, finite-size charge corrections, 15 runs: 2 to 3 s each on 4 vCPUs (AMD EPYC), summing to 35 s.", "Its runs, timed or not, include those on the perfect crystal, and the semilocal search for the defect's structures."]}}